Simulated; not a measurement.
{"formula": "Lu2WO6", "space_group": "P2/c", "property": "orbital make-up of the electronic states", "method": {"name": "r²SCAN, with Löwdin's projections of the states", "program": "our DFT code", "known_error": "In our tests on 61 crystals, our DFT code and VASP agreed within 0.05 eV on a centre and 1 point on a share nine times in ten, but another choice of orbitals often changes a share by 10 to 60% of itself, and typically moves a centre by 0.1 eV, or by 0.3 for an early metal's d and 0.7 for a metal's p."}, "notes": ["Our DFT code projects the states on free atoms' orbitals, made orthogonal by Löwdin's method, and our own script averages over energy, so counts and shares are approximate.", "A shell's centre is the mean energy of the middle 80% of its filled states, over all its element's atoms, and its marks are the means around their 10% and 90% points. Its count includes its share of the bonds, so a formally empty shell has one too.", "What a shell has below the lowest energy that is counted, as in the 2s bands of N, O and F, is left out, so its count can be short.", "Energies are from the valence-band top, and states are counted down to −12 eV. A shell may have gaps between its marks, so its centre is a mean and needn't be a level. Weight in a distant band can pull a mark far out, and the centre too.", "The shares of the highest filled and the lowest empty state are means over any states that are degenerate with them. Those within 0.3 eV can differ, since a flatter band nearby can outweigh that state.", "The rest of the states lies in shells that aren't named, such as most elements' outer s, or in no orbital, as between the atoms. Most metals' empty p shells aren't projected on, so their neighbours' counts and shares take in part of that weight.", "The d shell of Lu is wide enough to take in part of the neighbours' states, so its weight in the filled states can be too high.", "r²SCAN puts Lu's filled 4f levels too high, so their centre is too shallow, and their share of the highest filled states can be too high.", "These states are calculated without spin–orbit coupling, which would split Lu 4f and W 5d.", "The remaining notes are on the crystal's structure and ground state.", "In a wide-gap oxide of Ti, V, Nb, Ta, Mo or W, the gap in r²SCAN is typically 0 to 15% below the measured edge of absorption, by our tests.", "With spin–orbit coupling a gap in r²SCAN is usually too narrow, so it needn't be nearer the real one than the gap without."], "caution": "The crystal's structure or ground state is in some doubt; see the notes after the results.", "structure": {"cell": {"a": 7.536, "b": 5.258, "c": 11.195, "beta": 104.74}, "sites": [["Lu", "2e", 0, 0.1833, 0.25], ["Lu", "2f", 0.5, 0.2395, 0.25], ["Lu", "4g", 0.2962, 0.3167, 0.9213], ["W", "4g", 0.2213, 0.2439, 0.6132], ["O", "4g", 0.012, 0.1421, 0.8863], ["O", "4g", 0.1326, 0.3466, 0.4499], ["O", "4g", 0.2105, 0.4826, 0.229], ["O", "4g", 0.2894, 0.0362, 0.7744], ["O", "4g", 0.3476, 0.0332, 0.0696], ["O", "4g", 0.4396, 0.4588, 0.6041]], "relaxed_in": "r²SCAN", "starting_structure": "a measured one from the Crystallography Open Database"}, "values": {"filled_shells": {"Lu 5d": {"electrons_per_atom": 1.1, "centre_eV": -2.97, "lower_mark_eV": -4.9, "upper_mark_eV": -0.8}, "Lu 4f": {"electrons_per_atom": 14.0, "centre_eV": -1.56, "lower_mark_eV": -2.1, "upper_mark_eV": -1.0}, "W 5d": {"electrons_per_atom": 3.0, "centre_eV": -4.39, "lower_mark_eV": -5.1, "upper_mark_eV": -2.3}, "O 2p": {"electrons_per_atom": 4.9, "centre_eV": -2.32, "lower_mark_eV": -4.7, "upper_mark_eV": -0.4}}, "shares_within_0.3_eV_of_the_valence_band_top_percent": {"O 2p": 79, "Lu 4f": 17, "Lu 5d": 2, "the rest": 2}, "shares_within_0.3_eV_of_the_conduction_band_bottom_percent": {"W 5d": 63, "O 2p": 24, "Lu 5d": 7, "the rest": 5}, "shares_of_the_highest_filled_state_percent": {"O 2p": 84, "Lu 4f": 13, "the rest": 2}, "shares_of_the_lowest_empty_state_percent": {"W 5d": 66, "O 2p": 20, "Lu 5d": 7, "the rest": 6}}, "ground_state": {"method": "r²SCAN", "program": "our DFT code", "energy_above_hull_meV_per_atom": 0, "magnetic_order": "none"}, "notes_on_the_results": {"notes": ["The remaining notes are on the crystal's structure and ground state.", "Learned potentials relaxed some other structures of this formula and put them higher, and DFT didn't calculate them, so one may still be lower.", "The ground state's band edges weren't searched for again with spin–orbit coupling, so its gap with that may be too wide."]}, "run_times": {"this_property": ["Our DFT code, r²SCAN single point with density of states (36 atoms, 60 k-points, 440-point k-mesh for the density of states): 76 s on 16 vCPUs (AMD EPYC)."]}}